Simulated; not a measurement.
{"formula": "GdTaO4", "space_group": "I4_1/a", "property": "infrared spectrum", "method": {"name": "r²SCAN, from the harmonic vibrations at Γ and the Born charges, with those charges from Berry phases, and with the electronic permittivity in HSE06", "program": "dft", "known_error": "In our tests of r²SCAN on 200 measured infrared and Raman lines of 41 crystals, half of the frequencies were within 1.6% and nine in ten within 7%, soft ones worst, but no intensity was compared with a measurement; none of those tests was on a magnet."}, "notes": ["In our tests HSE06's electronic permittivity was 5% below the measured one in MnO, and 7 to 25% below PBEsol+U's in four oxides.", "By symmetry, the optical modes are 3Ag + 5Bg + 5Eg, seen in Raman spectra alone; 4Au + 4Eu, seen in infrared spectra alone; and 3Bu, seen in neither.", "Only a few kinds of bond are examined in naming a mode's motion, so it may also stretch others.", "The lines are at their harmonic, transverse frequencies. Stability away from Γ wasn't calculated. Intensities are areas, averaged over directions and for a mole of the formula as it's written. A relative one has the largest as 100, and is null where symmetry forbids the line. Brackets give the direction of the field that is absorbed. Only the main shares of the kinetic energy are given.", "The values leave out spin–orbit coupling.", "The remaining notes are on the crystal's structure and ground state.", "In a wide-gap oxide of Ti, V, Nb, Ta, Mo or W, the gap in r²SCAN is typically 0 to 15% below the measured edge of absorption, by our tests.", "r²SCAN can choose the wrong magnetic order, or give one to a crystal that really has none."], "structure": {"origin_choice": 2, "cell": {"a": 5.25, "c": 11.115}, "sites": [["Gd", "4a", 0, 0.25, 0.125], ["Ta", "4b", 0, 0.25, 0.625], ["O", "16f", 0.175, 0.0033, 0.7146]], "relaxed_in": "r²SCAN", "starting_structure": "a guess, made by putting other elements into another crystal's structure, and relaxing or resizing it with learned potentials"}, "values": {"infrared_active_lines": 8, "strongest_line_cm-1": 643, "its_intensity_km_per_mol": 2658, "total_intensity_km_per_mol": 5645, "highest_polar_longitudinal_frequency_cm-1": 820, "lines": [{"frequency_cm-1": 75, "symmetry": "Bg", "relative_intensity": null, "raman_active": true, "kinetic_energy": "Ta 76%", "motion": "shifts TaO₄ groups"}, {"frequency_cm-1": 115, "symmetry": "Eg", "relative_intensity": null, "raman_active": true, "kinetic_energy": "Gd 51%, Ta 44%"}, {"frequency_cm-1": 117, "symmetry": "Au (∥ c)", "relative_intensity": 0, "raman_active": false, "kinetic_energy": "Ta 44%, Gd 38%, O 18%"}, {"frequency_cm-1": 118, "symmetry": "Eu (⊥ c)", "relative_intensity": 11, "raman_active": false, "kinetic_energy": "O 83%", "motion": "bends TaO₄ groups"}, {"frequency_cm-1": 153, "symmetry": "Eg", "relative_intensity": null, "raman_active": true, "kinetic_energy": "Gd 48%, Ta 41%"}, {"frequency_cm-1": 169, "symmetry": "Bg", "relative_intensity": null, "raman_active": true, "kinetic_energy": "Gd 89%"}, {"frequency_cm-1": 171, "symmetry": "Eu (⊥ c)", "relative_intensity": 16, "raman_active": false, "kinetic_energy": "Gd 58%, Ta 25%, O 17%"}, {"frequency_cm-1": 197, "symmetry": "Au (∥ c)", "relative_intensity": 16, "raman_active": false, "kinetic_energy": "O 78%, Gd 22%", "motion": "bends TaO₄ groups"}, {"frequency_cm-1": 238, "symmetry": "Ag", "relative_intensity": null, "raman_active": true, "kinetic_energy": "O 100%", "motion": "turns TaO₄ groups"}, {"frequency_cm-1": 271, "symmetry": "Bu", "relative_intensity": null, "raman_active": false, "kinetic_energy": "O 100%", "motion": "turns TaO₄ groups"}, {"frequency_cm-1": 322, "symmetry": "Ag", "relative_intensity": null, "raman_active": true, "kinetic_energy": "O 100%", "motion": "bends TaO₄ groups"}, {"frequency_cm-1": 333, "symmetry": "Eg", "relative_intensity": null, "raman_active": true, "kinetic_energy": "O 92%", "motion": "turns TaO₄ groups"}, {"frequency_cm-1": 337, "symmetry": "Bg", "relative_intensity": null, "raman_active": true, "kinetic_energy": "O 92%", "motion": "bends TaO₄ groups"}, {"frequency_cm-1": 340, "symmetry": "Eu (⊥ c)", "relative_intensity": 22, "raman_active": false, "kinetic_energy": "O 96%", "motion": "turns TaO₄ groups"}, {"frequency_cm-1": 424, "symmetry": "Eg", "relative_intensity": null, "raman_active": true, "kinetic_energy": "O 99%", "motion": "bends TaO₄ groups"}, {"frequency_cm-1": 437, "symmetry": "Bg", "relative_intensity": null, "raman_active": true, "kinetic_energy": "O 99%", "motion": "bends TaO₄ groups"}, {"frequency_cm-1": 449, "symmetry": "Au (∥ c)", "relative_intensity": 14, "raman_active": false, "kinetic_energy": "O 96%", "motion": "bends TaO₄ groups"}, {"frequency_cm-1": 527, "symmetry": "Bu", "relative_intensity": null, "raman_active": false, "kinetic_energy": "O 100%", "motion": "bends TaO₄ groups"}, {"frequency_cm-1": 643, "symmetry": "Eu (⊥ c)", "relative_intensity": 100, "raman_active": false, "kinetic_energy": "O 88%", "motion": "stretches Ta–O antisymmetrically"}, {"frequency_cm-1": 655, "symmetry": "Au (∥ c)", "relative_intensity": 32, "raman_active": false, "kinetic_energy": "O 93%", "motion": "stretches Ta–O antisymmetrically"}, {"frequency_cm-1": 690, "symmetry": "Eg", "relative_intensity": null, "raman_active": true, "kinetic_energy": "O 92%", "motion": "stretches Ta–O antisymmetrically"}, {"frequency_cm-1": 705, "symmetry": "Bg", "relative_intensity": null, "raman_active": true, "kinetic_energy": "O 89%", "motion": "stretches Ta–O antisymmetrically"}, {"frequency_cm-1": 819, "symmetry": "Bu", "relative_intensity": null, "raman_active": false, "kinetic_energy": "O 100%", "motion": "stretches Ta–O symmetrically"}, {"frequency_cm-1": 819, "symmetry": "Ag", "relative_intensity": null, "raman_active": true, "kinetic_energy": "O 100%", "motion": "stretches Ta–O symmetrically"}]}, "ground_state": {"method": "r²SCAN", "program": "dft", "energy_above_hull_meV_per_atom": 16, "magnetic_order": "antiferromagnetic"}, "notes_on_the_results": {"notes": ["The Born charges, as means over directions and each element's atoms, are 4.32 for Gd, 5.22 for Ta and −2.39 for O. A line's dipole needn't follow from the mean Born charges, since their principal values run from −3.74 to −1.52 for O.", "The remaining notes are on the crystal's structure and ground state.", "The crystal lies 16 meV per atom above another structure of this formula, one from the Materials Project in space group P2/c."]}, "run_times": {"this_property": ["r²SCAN finite-difference Γ-point phonons with their ground state (12 atoms, 75 k-points, spin-polarised): 4.5 min on 16 vCPUs (AMD EPYC).", "r²SCAN single point with Berry-phase polarisation, 3 runs (12 atoms, 5×5×5 k-mesh, spin-polarised): 64 s to 1.8 min each on 4 vCPUs (AMD EPYC), summing to 4.5 min.", "r²SCAN single point with Berry-phase polarisation, 8 runs (12 atoms, 5×5×5 k-mesh, spin-polarised): 40 to 53 s each on 16 vCPUs (AMD EPYC), summing to 6.4 min.", "HSE06 single point (12 atoms, 16 k-points, spin-polarised): 23 s on 16 vCPUs (AMD EPYC).", "HSE06 DFPT permittivity and Born charges with their ground state (12 atoms, 16 k-points, spin-polarised): 3.7 min on 16 vCPUs (AMD EPYC).", "Together these used 4.3 vCPU-hours."]}}